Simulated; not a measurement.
{"material": "amorphous Zr₁O₁.₇₁N₀.₁₉ on monolayer MoS₂", "family": "amorphous insulators on monolayer channels", "design": {"channel": "MoS2", "host": "Zr", "guest": null, "share": 0.3, "nitrogen": 0.1}, "what": "one periodic stack of amorphous Zr₁O₁.₇₁N₀.₁₉ and monolayer MoS₂, with two interfaces", "formula": "Mo12Zr38H8N8O68S24", "method": "A stack is periodic, with one perfect trigonal prismatic sheet of 12 formula units between the two faces of a film of the insulator. The film was melted and quenched alone by the learned potential PET-MAD, with every mass set to 25 u, and four hydrogens on each face, which extra anions balance (two H₂O in an oxide). Restraints kept it within 21 Å, the anions apart, and each hydrogen on an anion near its face. That potential, with D3's dispersion, laid the sheet on the film and set the stack's height. Then r²SCAN+rVV10 relaxed its atoms for up to about eight steps at Γ, and r²SCAN at one other k-point lined up the sheet and the film's middle by the potentials at their atoms. The insulator's edges are medians over 6 cells of the glass alone, which PET-MAD quenched and r²SCAN relaxed. They are from PBE0 with 1/ε∞ of exact exchange, in one snapshot of PET-MAD's zero-point and 300 K vibrations. The sheet is cut from the 2H crystal, as r²SCAN+rVV10 relaxes that. Its edges are the free sheet's in HSE06, each moved as spin–orbit coupling moves r²SCAN's. The code is our DFT code, but for the crystal, the spin–orbit shifts and the glass's ε∞, which are VASP's.", "check_against_measurements": {"summary": "This method failed its check, against 20 barriers for holes by photoemission on MoS₂ and WS₂ of one or more layers. A change of insulator was 1.31 eV off (root mean square), where 0.5 was allowed and predicting no change gives 1.28. The values were 1.0 eV off, and the worst, one each of TiO₂ and ZnO, 2.5 eV. Three changes of channel on silica were 0.95 eV off, against 0.57. Six conduction edges by internal photoemission were from 0.4 eV too low to 1.4 eV too high. These figures are from before hydrogen was tethered to the anions in the melt. The channel's gap, which the barrier for electrons subtracts, is unchecked, as are the density, the permittivity and the bonds.", "properties": {}}, "caveats": ["The barriers rest on the dipoles of the film's faces, which the potential and the assumed amount of hydrogen set, and the standard errors leave that out. The potential feels no long-range field, and nothing keeps a film unpolarised. So a stack's barriers are for the film's middle, between faces whose own can differ by 2 eV. An insulator that is grown on a sheet may meet it quite differently, and its screening of the sheet's gap isn't included.", "A stack has a gap if r²SCAN gives it over 0.3 eV at its one k-point. The others are averaged in, and the mean is unsound if they are the majority.", "By our own rule, a cell is partly crystallised if its cations' strongest Bragg peak is over half a perfect crystal's. Glassy ones have 0.15 to 0.4 of it, and some lie between.", "The hybrid's gaps of these glasses can miss those of real films by about 2 eV either way. Silica's is 9.9 eV against a measured 8.9 (Afanas'ev and Stesmans, 2000).", "The quick quench leaves defects in some films, such as molecules of water, or silicon with under four anions."], "against_photoemission": "This very pair wasn't compared. In the check's ZrO₂ on monolayer MoS₂, the barrier for holes is 1.51 eV below one group's measured value. In the check's ZrO₂ on multilayer MoS₂, the barrier for holes is 0.23 eV above one group's measured value. Those two groups' measurements conflict by about 1.7 eV, once the calculated change with thickness is allowed for. Nitrogen moves the valence edge, and this design may miss by another amount.", "this_stack": {"electron_barrier_ev": 2.162, "hole_barrier_ev": 0.486, "r2scan_gap_at_one_k_point_ev": 1.601}, "mean_of_all_stacks": {"electron_barrier_ev": 1.592, "hole_barrier_ev": 1.056, "percent_with_a_gap": 100.0}, "partly_crystallised": false, "strongest_bragg_peak_of_the_cations": 0.299, "closest_pair_across_without_hydrogen": {"atoms": "S–O", "angstrom": 2.84}, "hydrogens_on_no_anion": 0, "quench_ps": 13.8, "structure_from_learned_potential": {"lattice_angstrom": [[11.0, 0.0, 0.0], [-5.5, 9.526, 0.0], [0.0, 0.0, 23.669]], "sites_fractional": [["Mo", 0.1695, 0.6704, 0.0614], ["S", 0.8351, 0.3377, 0.9944], ["S", 0.8375, 0.3394, 0.1256], ["Mo", 0.3352, 0.0038, 0.061], ["S", 0.0035, 0.6704, 0.9963], ["S", 0.0014, 0.6699, 0.1267], ["Mo", 0.1693, 0.1713, 0.0606], ["S", 0.8343, 0.8376, 0.9967], ["S", 0.8355, 0.8373, 0.1262], ["Mo", 0.3338, 0.5033, 0.0606], ["S", 0.0019, 0.1697, 0.995], ["S", 0.0027, 0.1727, 0.1264], ["Mo", 0.4992, 0.8356, 0.0618], ["S", 0.169, 0.5053, 0.9948], ["S", 0.1674, 0.5029, 0.1265], ["Mo", 0.5013, 0.3376, 0.0606], ["S", 0.1684, 0.0037, 0.9952], ["S", 0.1695, 0.0052, 0.1267], ["Mo", 0.6663, 0.6689, 0.0613], ["S", 0.3351, 0.338, 0.9945], ["S", 0.335, 0.3375, 0.1263], ["Mo", 0.8351, 0.0049, 0.0617], ["S", 0.5009, 0.6708, 0.9954], ["S", 0.4991, 0.6685, 0.127], ["Mo", 0.6684, 0.1726, 0.061], ["S", 0.3349, 0.837, 0.9956], ["S", 0.3342, 0.8381, 0.1273], ["Mo", 0.8343, 0.5035, 0.0605], ["S", 0.5011, 0.1706, 0.9951], ["S", 0.5012, 0.1717, 0.1265], ["Mo", 0.003, 0.8375, 0.0614], ["S", 0.6677, 0.5043, 0.9949], ["S", 0.6679, 0.5029, 0.1265], ["Mo", 0.0026, 0.3384, 0.0599], ["S", 0.6657, 0.0029, 0.9971], ["S", 0.6677, 0.0054, 0.127], ["Zr", 0.8809, 0.0466, 0.5126], ["Zr", 0.3436, 0.5456, 0.6564], ["O", 0.1777, 0.9744, 0.401], ["N", 0.4154, 0.2617, 0.4016], ["O", 0.2805, 0.9443, 0.2892], ["O", 0.2329, 0.6849, 0.5116], ["O", 0.1032, 0.1122, 0.679], ["O", 0.802, 0.201, 0.6319], ["O", 0.1703, 0.2981, 0.3798], ["Zr", 0.2167, 0.6621, 0.7944], ["O", 0.8104, 0.4882, 0.8575], ["O", 0.5533, 0.3279, 0.7182], ["N", 0.5678, 0.6416, 0.7107], ["Zr", 0.6099, 0.858, 0.6929], ["O", 0.0707, 0.4313, 0.4593], ["Zr", 0.605, 0.0035, 0.4367], ["O", 0.9753, 0.5346, 0.573], ["O", 0.0289, 0.0848, 0.4565], ["O", 0.8187, 0.1279, 0.4454], ["Zr", 0.2325, 0.8359, 0.4589], ["Zr", 0.6705, 0.2245, 0.6793], ["O", 0.4653, 0.5354, 0.3796], ["Zr", 0.6079, 0.3109, 0.4496], ["O", 0.5633, 0.5135, 0.2587], ["O", 0.2772, 0.3619, 0.4872], ["O", 0.0911, 0.9376, 0.7939], ["O", 0.2982, 0.3011, 0.746], ["O", 0.0397, 0.6226, 0.7488], ["O", 0.2416, 0.4979, 0.8141], ["O", 0.9828, 0.7864, 0.5525], ["Zr", 0.4375, 0.0834, 0.5523], ["O", 0.2586, 0.0374, 0.6197], ["O", 0.4394, 0.9194, 0.4912], ["O", 0.7375, 0.5562, 0.771], ["Zr", 0.0461, 0.9037, 0.6168], ["O", 0.2575, 0.007, 0.5034], ["O", 0.9709, 0.8087, 0.8898], ["O", 0.8152, 0.0079, 0.6955], ["O", 0.6828, 0.5624, 0.5827], ["N", 0.5824, 0.1455, 0.39], ["O", 0.0197, 0.6879, 0.3426], ["O", 0.4357, 0.2666, 0.5185], ["O", 0.7663, 0.0816, 0.3292], ["O", 0.9425, 0.0101, 0.5887], ["O", 0.5273, 0.7562, 0.6202], ["Zr", 0.3283, 0.8929, 0.6719], ["Zr", 0.4566, 0.4606, 0.5413], ["N", 0.9387, 0.9784, 0.3464], ["O", 0.6638, 0.1649, 0.8644], ["Zr", 0.1094, 0.4733, 0.5432], ["O", 0.623, 0.8669, 0.7843], ["O", 0.6084, 0.8444, 0.3907], ["O", 0.3291, 0.046, 0.7258], ["O", 0.8344, 0.7749, 0.4603], ["Zr", 0.7236, 0.2491, 0.3225], ["Zr", 0.9617, 0.8217, 0.3864], ["O", 0.3398, 0.8758, 0.8101], ["Zr", 0.7374, 0.883, 0.3199], ["O", 0.7392, 0.7005, 0.3558], ["Zr", 0.308, 0.3572, 0.8228], ["Zr", 0.2725, 0.4817, 0.4173], ["Zr", 0.8392, 0.6121, 0.517], ["O", 0.9272, 0.3422, 0.3543], ["O", 0.8407, 0.8154, 0.8056], ["O", 0.0207, 0.7002, 0.4508], ["O", 0.1244, 0.7635, 0.6493], ["Zr", 0.9594, 0.1637, 0.3811], ["O", 0.5457, 0.9992, 0.6941], ["Zr", 0.631, 0.6909, 0.4323], ["O", 0.5192, 0.2484, 0.2995], ["O", 0.6239, 0.5145, 0.4762], ["Zr", 0.2525, 0.173, 0.4566], ["Zr", 0.9606, 0.9705, 0.7332], ["Zr", 0.3026, 0.0308, 0.8082], ["O", 0.7967, 0.4531, 0.6681], ["Zr", 0.7433, 0.0749, 0.8077], ["Zr", 0.9742, 0.5105, 0.4045], ["O", 0.3559, 0.8841, 0.3865], ["O", 0.5018, 0.5121, 0.8401], ["N", 0.4268, 0.4097, 0.6331], ["O", 0.0938, 0.6683, 0.8531], ["O", 0.613, 0.1716, 0.5041], ["O", 0.9118, 0.8079, 0.6836], ["O", 0.942, 0.0971, 0.7975], ["O", 0.6738, 0.8117, 0.242], ["Zr", 0.3841, 0.0845, 0.3516], ["Zr", 0.6412, 0.5179, 0.6687], ["O", 0.3056, 0.6799, 0.2656], ["Zr", 0.0061, 0.5494, 0.6594], ["O", 0.9923, 0.2471, 0.5514], ["O", 0.823, 0.4465, 0.4698], ["O", 0.1963, 0.6068, 0.384], ["Zr", 0.3474, 0.2176, 0.6758], ["Zr", 0.6509, 0.3388, 0.8015], ["O", 0.3295, 0.7162, 0.7064], ["O", 0.8105, 0.0133, 0.886], ["Zr", 0.2286, 0.759, 0.3189], ["O", 0.4501, 0.228, 0.828], ["O", 0.4024, 0.9025, 0.595], ["Zr", 0.5588, 0.4373, 0.3334], ["N", 0.3196, 0.5459, 0.5734], ["O", 0.1838, 0.1595, 0.8638], ["O", 0.6669, 0.8969, 0.5079], ["O", 0.4574, 0.6297, 0.4819], ["O", 0.7295, 0.4282, 0.3671], ["Zr", 0.6321, 0.6699, 0.7917], ["O", 0.7329, 0.2551, 0.2393], ["Zr", 0.941, 0.6809, 0.8116], ["Zr", 0.989, 0.9988, 0.8631], ["O", 0.5133, 0.1964, 0.6259], ["Zr", 0.9781, 0.201, 0.6353], ["Zr", 0.4423, 0.7629, 0.5433], ["N", 0.1058, 0.4259, 0.6514], ["N", 0.7342, 0.2319, 0.7631], ["H", 0.368, 0.6885, 0.2357], ["H", 0.6546, 0.2493, 0.2189], ["H", 0.724, 0.8306, 0.2068], ["H", 0.5935, 0.6096, 0.2479], ["H", 0.0223, 0.79, 0.9184], ["H", 0.6409, 0.1462, 0.9039], ["H", 0.7649, 0.9997, 0.9225], ["H", 0.8566, 0.4659, 0.8869]]}, "structure_after_r2scan": {"lattice_angstrom": [[11.0, 0.0, 0.0], [-5.5, 9.526, 0.0], [0.0, 0.0, 23.669]], "sites_fractional": [["Mo", 0.1888, 0.6893, 0.0647], ["S", 0.8541, 0.3565, 0.9975], ["S", 0.8571, 0.3586, 0.1295], ["Mo", 0.3545, 0.0224, 0.0647], ["S", 0.0231, 0.6897, 0.9994], ["S", 0.0212, 0.6887, 0.1307], ["Mo", 0.188, 0.1892, 0.0639], ["S", 0.855, 0.8582, 0.9995], ["S", 0.8551, 0.8561, 0.1301], ["Mo", 0.3539, 0.5219, 0.0636], ["S", 0.0205, 0.1882, 0.9981], ["S", 0.0226, 0.1914, 0.1303], ["Mo", 0.5201, 0.8553, 0.0654], ["S", 0.1882, 0.5236, 0.9977], ["S", 0.1877, 0.5215, 0.13], ["Mo", 0.5211, 0.357, 0.0638], ["S", 0.1882, 0.0218, 0.9982], ["S", 0.1884, 0.0235, 0.1306], ["Mo", 0.6871, 0.689, 0.0644], ["S", 0.354, 0.3556, 0.9975], ["S", 0.3542, 0.356, 0.13], ["Mo", 0.8545, 0.0241, 0.0654], ["S", 0.5211, 0.6903, 0.9983], ["S", 0.5189, 0.6867, 0.1303], ["Mo", 0.6885, 0.1915, 0.0648], ["S", 0.355, 0.856, 0.9988], ["S", 0.354, 0.856, 0.1314], ["Mo", 0.8542, 0.5231, 0.0638], ["S", 0.5209, 0.1894, 0.9985], ["S", 0.5208, 0.1908, 0.1302], ["Mo", 0.0223, 0.8565, 0.0648], ["S", 0.6875, 0.5238, 0.9977], ["S", 0.6878, 0.5225, 0.1302], ["Mo", 0.0215, 0.3568, 0.0634], ["S", 0.6858, 0.0227, 0.0007], ["S", 0.6875, 0.0245, 0.1314], ["Zr", 0.8745, 0.0109, 0.504], ["Zr", 0.3284, 0.5264, 0.6554], ["O", 0.1845, 0.982, 0.3968], ["N", 0.4227, 0.2699, 0.3996], ["O", 0.2934, 0.9529, 0.286], ["O", 0.2225, 0.6776, 0.5123], ["O", 0.0849, 0.0903, 0.6765], ["O", 0.7912, 0.1862, 0.6293], ["O", 0.1752, 0.317, 0.3732], ["Zr", 0.2071, 0.6512, 0.7941], ["O", 0.7975, 0.4757, 0.8562], ["O", 0.5423, 0.3145, 0.7169], ["N", 0.5512, 0.6245, 0.7119], ["Zr", 0.5825, 0.8357, 0.693], ["O", 0.0694, 0.4266, 0.4567], ["Zr", 0.5998, 0.0046, 0.4353], ["O", 0.9633, 0.5215, 0.573], ["O", 0.0448, 0.1058, 0.452], ["O", 0.8157, 0.1127, 0.4451], ["Zr", 0.2292, 0.8222, 0.4549], ["Zr", 0.6616, 0.2114, 0.677], ["O", 0.4711, 0.5459, 0.3814], ["Zr", 0.6108, 0.3118, 0.4491], ["O", 0.5587, 0.5218, 0.261], ["O", 0.2822, 0.3617, 0.4835], ["O", 0.0732, 0.9188, 0.7903], ["O", 0.286, 0.295, 0.7403], ["O", 0.0324, 0.6145, 0.7472], ["O", 0.2372, 0.4899, 0.8123], ["O", 0.9686, 0.7787, 0.5506], ["Zr", 0.4298, 0.0733, 0.5494], ["O", 0.2495, 0.0269, 0.6171], ["O", 0.4315, 0.9087, 0.4896], ["O", 0.7262, 0.5445, 0.7688], ["Zr", 0.0361, 0.8925, 0.616], ["O", 0.2531, 0.9989, 0.5004], ["O", 0.9579, 0.7958, 0.8888], ["O", 0.7896, 0.9815, 0.6938], ["O", 0.6809, 0.5449, 0.5858], ["N", 0.5912, 0.1555, 0.3885], ["O", 0.0252, 0.7007, 0.3425], ["O", 0.4385, 0.2647, 0.5162], ["O", 0.7691, 0.091, 0.3284], ["O", 0.9315, 0.996, 0.5848], ["O", 0.5197, 0.7416, 0.6183], ["Zr", 0.318, 0.8863, 0.6699], ["Zr", 0.4559, 0.4567, 0.5395], ["N", 0.9426, 0.9903, 0.3443], ["O", 0.6442, 0.1519, 0.8621], ["Zr", 0.1007, 0.4573, 0.5411], ["O", 0.6057, 0.8499, 0.7859], ["O", 0.6043, 0.8462, 0.3888], ["O", 0.314, 0.0351, 0.7244], ["O", 0.848, 0.833, 0.458], ["Zr", 0.7313, 0.2601, 0.321], ["Zr", 0.9676, 0.8385, 0.386], ["O", 0.3244, 0.8641, 0.8094], ["Zr", 0.7402, 0.8924, 0.3208], ["O", 0.7452, 0.7089, 0.3597], ["Zr", 0.2973, 0.3421, 0.8186], ["Zr", 0.2761, 0.4883, 0.4171], ["Zr", 0.841, 0.5882, 0.526], ["O", 0.9334, 0.3541, 0.3529], ["O", 0.8259, 0.8012, 0.8044], ["O", 0.0065, 0.7009, 0.4514], ["O", 0.1155, 0.7526, 0.6473], ["Zr", 0.9665, 0.1775, 0.3807], ["O", 0.5327, 0.9893, 0.6951], ["Zr", 0.6366, 0.7059, 0.4364], ["O", 0.5329, 0.2637, 0.2989], ["O", 0.6396, 0.5288, 0.4779], ["Zr", 0.2564, 0.1706, 0.4546], ["Zr", 0.9368, 0.9492, 0.7294], ["Zr", 0.2843, 0.0178, 0.8064], ["O", 0.7903, 0.439, 0.6694], ["Zr", 0.7264, 0.0611, 0.8057], ["Zr", 0.9707, 0.517, 0.4051], ["O", 0.366, 0.8976, 0.3843], ["O", 0.4907, 0.4915, 0.839], ["N", 0.4194, 0.3999, 0.6304], ["O", 0.0781, 0.6499, 0.852], ["O", 0.6063, 0.1621, 0.5011], ["O", 0.8954, 0.7869, 0.6806], ["O", 0.923, 0.0787, 0.794], ["O", 0.6774, 0.8157, 0.2428], ["Zr", 0.3946, 0.0959, 0.3485], ["Zr", 0.6349, 0.5073, 0.6707], ["O", 0.2771, 0.6613, 0.266], ["Zr", 0.9991, 0.5372, 0.6606], ["O", 0.9972, 0.2393, 0.5499], ["O", 0.8245, 0.4345, 0.471], ["O", 0.2, 0.6328, 0.3929], ["Zr", 0.3381, 0.2071, 0.6726], ["Zr", 0.6369, 0.3264, 0.8004], ["O", 0.3249, 0.7085, 0.7046], ["O", 0.8025, 0.0091, 0.8851], ["Zr", 0.2294, 0.7679, 0.3189], ["O", 0.4319, 0.2161, 0.8244], ["O", 0.3988, 0.8965, 0.5943], ["Zr", 0.5673, 0.452, 0.3365], ["N", 0.3073, 0.5326, 0.5719], ["O", 0.1689, 0.1403, 0.8589], ["O", 0.6531, 0.8768, 0.5037], ["O", 0.4534, 0.6235, 0.4825], ["O", 0.7399, 0.4397, 0.3687], ["Zr", 0.6163, 0.6559, 0.7923], ["O", 0.7314, 0.2559, 0.2365], ["Zr", 0.929, 0.668, 0.8094], ["Zr", 0.9719, 0.9824, 0.8586], ["O", 0.5041, 0.1849, 0.6242], ["Zr", 0.9669, 0.1851, 0.6305], ["Zr", 0.4325, 0.7524, 0.5428], ["N", 0.096, 0.4134, 0.6522], ["N", 0.7234, 0.2217, 0.7621], ["H", 0.3487, 0.6496, 0.248], ["H", 0.6467, 0.2523, 0.2232], ["H", 0.7384, 0.8327, 0.2109], ["H", 0.5925, 0.6196, 0.2513], ["H", 0.0144, 0.7768, 0.9148], ["H", 0.6198, 0.1338, 0.9015], ["H", 0.7571, 0.9985, 0.9213], ["H", 0.8476, 0.4523, 0.8835]]}, "definitions": "The barrier for holes is the channel's valence edge less the insulator's, and that for electrons is the insulator's conduction edge less the channel's. By our own rule, the glass's valence edge passes over one filled level for every 20 anions, which in oxides usually puts it 0.2 to 0.7 eV under the highest, and with nitrogen can put it further. Its conduction edge passes over up to as many empty levels that are spread over fewer than ten atoms.", "run_times": ["r²SCAN and HSE06 on the channel in our DFT code, 2 runs (3 to 12 atoms): 8 to 30 s each on 16 vCPUs (AMD EPYC, Intel Xeon).", "melt, quench and vibrations of the glass with PET-MAD, 6 runs (99 atoms): 1,173 to 2,043 s each on 4 vCPUs (AMD EPYC, Intel Xeon).", "r²SCAN relaxation of the glass in our DFT code, 6 runs (99 atoms): 108 to 392 s each on 16 vCPUs (AMD EPYC).", "levels of the glass in our DFT code, once with HSE06 and twice with dielectric-dependent PBE0, 6 runs (99 atoms): 217 to 528 s each on 16 vCPUs (AMD EPYC, Intel Xeon).", "melt and quench of the film with PET-MAD, 16 runs (122 atoms): 1,449 to 2,379 s each on 4 vCPUs (AMD EPYC).", "relaxation of the sheet on the film with PET-MAD and D3, 16 runs (158 atoms): 440 to 732 s each on 4 vCPUs (AMD EPYC).", "r²SCAN+rVV10 relaxation of the stack in our DFT code, 16 runs (158 atoms): 68 to 264 s each on 16 vCPUs (AMD EPYC, Intel Xeon)."]}